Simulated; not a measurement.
{"formula": "Ba2SrIn2As4", "space_group": "C2/m", "property": "band gap under pressure", "method": {"name": "r²SCAN+rVV10, from cells of slightly less and more volume with the shape and atoms relaxed, at 0 K", "program": "dft", "known_error": "In our tests of r²SCAN on nine mostly stiff crystals without moments, the gap's dE/d ln V was on average 1.0 eV from the measured one and its dE/dP 7 meV per GPa, though a soft crystal's error per GPa can be many times that."}, "caution": "Some of these results are doubtful; see the notes after them.", "values": {"gap_slope_with_pressure_meV_per_GPa": -17.4, "gap_slope_with_log_volume_eV": 0.73, "least_direct_gap_slope_with_log_volume_eV": 1.45, "hydrostatic_bulk_modulus_GPa": 41.9}, "structure": {"cell": {"a": 16.618, "b": 4.342, "c": 7.875, "beta": 109.09}, "sites": [["Ba", "4i", 0.1242, 0, 0.5487], ["Sr", "2a", 0, 0, 0], ["In", "4i", 0.332, 0, 0.0136], ["As", "4i", 0.214, 0, 0.2047], ["As", "4i", 0.4771, 0, 0.2695]], "relaxed_in": "r²SCAN+rVV10", "starting_structure": "a calculated one from the Alexandria database"}, "ground_state": {"method": "r²SCAN+rVV10", "program": "dft", "energy_above_hull_meV_per_atom": 14, "band_gap_eV": 0.46, "magnetic_order": "none"}, "notes_on_the_results": {"notes": ["With 2% less and more volume (steps of 0.02 in ln V), and the shape and atoms relaxed, the pressure changes by +0.88 and −0.80 GPa, which is a bulk modulus of 41.9 GPa. Each 1% of volume changes a by 0.39%, b by 0.26% and c by 0.36%, and the angles too.", "The r²SCAN+rVV10 gap changes by −16 meV when squeezed and by +13 meV when stretched, so dE/d ln V is 0.73 eV and dE/dP is −17.4 meV per GPa.", "The least direct gap changes by −31 meV when squeezed and by +27 meV when stretched, so its dE/d ln V is 1.45 eV and its dE/dP is −34.5 meV per GPa.", "A slope of under 1 eV in the volume is within the method's error, so even its sign is unsure.", "The remaining notes are on the crystal's structure and ground state.", "In r²SCAN+rVV10, a gap as narrow as this crystal's is often half the real one, or less."]}, "run_times": {"this_property": ["r²SCAN+rVV10 relaxation in a fixed cell, 7 runs (9 atoms, 160 k-points): from 10 s (1 step) to 24 s (5 steps) on 16 vCPUs (AMD EPYC), summing to 2.1 min.", "r²SCAN+rVV10 single point with band energies, 3 runs (9 atoms, bands at 45 k-points): from 9 s (96 k-points) to 9 s (80 k-points) on 16 vCPUs (AMD EPYC), summing to 27 s.", "Together these used 41 vCPU-minutes."]}}